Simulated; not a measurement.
{"formula": "MgV4O8", "space_group": "Pm", "property": "band gap and magnetic moments under pressure", "method": {"name": "r²SCAN+U (U = 1 eV on V), from cells of slightly less and more volume with the shape and atoms relaxed, at 0 K", "program": "dft", "known_error": "In our tests of r²SCAN on nine mostly stiff crystals without moments, the gap's dE/d ln V was on average 1.0 eV from the measured one and its dE/dP 7 meV per GPa, though a soft crystal's error per GPa can be many times that, and those tests say nothing of a magnet's slopes."}, "notes": ["The remaining notes are on the crystal's structure and ground state.", "In our tests on oxides, the gap in r²SCAN with a U missed measured ones by 0.5 eV on average, and was about as often too wide as too narrow.", "r²SCAN+U can choose the wrong magnetic order, or give one to a crystal that really has none."], "caution": "Some of these results are doubtful; see the notes after them.", "structure": {"cell": {"a": 5.079, "b": 3.005, "c": 9.021, "beta": 89.36}, "sites": [["Mg", "1a", 0, 0, 0], ["V", "1a", 0.0001, 0, 0.3075], ["V", "1a", 0.6039, 0, 0.7773], ["V", "1b", 0.1146, 0.5, 0.5756], ["V", "1b", 0.5065, 0.5, 0.08], ["O", "1a", 0.2525, 0, 0.4465], ["O", "1a", 0.3714, 0, 0.9533], ["O", "1a", 0.71, 0, 0.1727], ["O", "1a", 0.9385, 0, 0.6717], ["O", "1b", 0.1506, 0.5, 0.1717], ["O", "1b", 0.4157, 0.5, 0.6862], ["O", "1b", 0.7829, 0.5, 0.9134], ["O", "1b", 0.8606, 0.5, 0.4178]], "relaxed_in": "r²SCAN+U (U = 1 eV on V)", "starting_structure": "a calculated one from the Materials Project"}, "values": {"gap_slope_with_pressure_meV_per_GPa": null, "gap_slope_with_log_volume_eV": null, "least_direct_gap_slope_with_log_volume_eV": 3.38, "log_moment_slope_with_log_volume": 0.07, "hydrostatic_bulk_modulus_GPa": 116}, "ground_state": {"method": "r²SCAN+U", "program": "dft", "energy_above_hull_meV_per_atom": 81, "band_gap_eV": 0.34, "magnetic_order": "ferromagnetic"}, "notes_on_the_results": {"notes": ["With 1% less and more volume (steps of 0.01 in ln V), and the shape and atoms relaxed, in the same magnetic order, the pressure changes by +1.16 and −1.17 GPa, which is a bulk modulus of 116 GPa. Each 1% of volume changes a by 0.20%, b by 0.25% and c by 0.54%, and the angles too.", "The r²SCAN+U gap changes by −16 meV when squeezed and by −3 meV when stretched. Those make no single slope, as the bottom of the conduction bands moves to another k-point when squeezed. The squeezed side alone gives a dE/d ln V of 1.57 eV and the stretched side −0.33, and neither counts as a result.", "The least direct gap changes by −33 meV when squeezed and by +35 meV when stretched, so its dE/d ln V is 3.38 eV and its dE/dP is −29.1 meV per GPa.", "The integral of the spin density's size, which is 0.52 μB per atom, changes by −0.06% when squeezed and by +0.07% when stretched, so d ln m/d ln V is 0.07. The net moment doesn't change.", "The remaining notes are on the crystal's structure and ground state.", "Another structure of this formula, one from the Materials Project in space group C2/m, lies 14 meV per atom below the crystal."]}, "run_times": {"this_property": ["r²SCAN+U relaxation in a fixed cell, 7 runs (13 atoms, 270 k-points, spin-polarised): from 29 s (2 steps) to 1.8 min (7 steps) on 16 vCPUs (AMD EPYC), summing to 8.4 min.", "r²SCAN+U single point with band energies, 3 runs (13 atoms, 270 k-points, spin-polarised): from 24 s to 29 s (both of those: bands at 86 k-points) on 16 vCPUs (AMD EPYC), summing to 79 s.", "Together these used 2.6 vCPU-hours."]}}